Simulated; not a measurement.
{"title": "A matched pair for the selective deposition of Mo: MoO₂Cl₂, with AcOH as the inhibitor, on Mo(110) and on Ta₂O₅", "precursor": "MoO₂Cl₂ [dichlorodioxomolybdenum]", "inhibitor": "AcOH [acetic acid]", "co-reactant": "H₂ [hydrogen]", "series": ["Selective deposition: MoO₂Cl₂ [dichlorodioxomolybdenum], after each inhibitor, on two surfaces. The first is bare Mo(110), and the second is amorphous Ta₂O₅ with 4.7 OH per nm²", "Selective deposition: MoO₂Cl₂ [dichlorodioxomolybdenum], after AcOH [acetic acid], on two surfaces. The first is bare Mo(110), and the second is each member in turn"], "method": "Plane-wave PAW DFT, on periodic slabs. Learned potentials quenched any glass and proposed the poses and paths, and r²SCAN+rVV10 refined the lowest, so it gives the structures, bond lengths and charges. The other functionals' energies are single points on those structures, with hybrids only where the slab has a gap. A lower pose or path may exist, and only a few sorts of first reaction were searched. On a layer those were up to three sorts at what is left of the surface, and one attack on the inhibitor.", "known_errors": "Such calculations failed our test of whether they predict a measured selectivity. A kinetic rule, which we fixed beforehand, turned their energies into a call of growth on one surface, on the other, or with no selectivity. It was right for 22 of 50 published cases (44%), where always saying “no selectivity” is right for 25. Of the 25 selective cases it got 6 and had 3 backwards, and it called 9 of the other 25 selective. Where all the functionals agreed it was right for 19 of 38. On 24 further cases it got 11, as does that same guess. This tests the slabs, the energies and that rule together, and says nothing of any one energy's accuracy. The simpler comparisons of rates that are given here weren't tested themselves, and neither they nor the methods' agreement should be read as a forecast of whether or where a film grows. Each surface is one small, ideal patch, which is taken to stay as it is. A rate is that of the most reactive site that was found, however scarce, so a face with few such sites can seem as reactive as one with many. Steps, grain boundaries, dirt, later reactions, the precursor's decomposition in the gas and the growth of nuclei are left out, so a ratio of first steps' rates isn't a film's selectivity. This method's transition states missed our check against measurements: r²SCAN+rVV10 put 18 of 19, mostly of small molecules on silicon and metals, lower against the gas than experiments do, and was off by 0.38 eV on average (76% of their mean size, or 3.7 decades in a rate at 250 °C), and rev-vdW-DF2 by 0.30 eV (59%). A second check judged r²SCAN+rVV10's mean errors by pass marks that we fixed beforehand. Its measurements are mostly of small molecules, and its desorptions mostly of weakly bound ones, near 200 K. The 55 free-energy barriers to desorption from metals were 22% off, mostly too high, which passes, but is no better than guessing one value for all (rev-vdW-DF2 was 30% off, mostly too low, and misses). Without Au and Ag r²SCAN+rVV10's error is 32%, which would miss. The 31 on bare oxides and graphite were 18% off, which passes (rev-vdW-DF2 was 29% off, and misses). The 20 prefactors of desorption were 1.5 decades off, mostly too high, which only just passes, but is no better than guessing one value for all. The 16 free-energy barriers to a first reaction on metals were 26% off, mostly too low, which misses (rev-vdW-DF2 was 26% off, mostly too low, and misses). The 14 free-energy barriers to a layer's decomposition on metals were 51% off, mostly too high, which misses, and is no better than guessing one value for all (rev-vdW-DF2 was 50% off, and misses). The worst was four times too high, in a perfect layer that left its fragments no free site, and 3 more layers gave no value. The 10 chances that a precursor reacts at a collision were 4.2 decades off, too high in 8, which misses, and is no better than guessing one value for all (rev-vdW-DF2 was 4.0 decades off, too high in 8, and misses). About half of those references are our estimates from the dose that saturates a face, whereas the calculation is for its best site. The 12 chances that H₂ or CH₄ reacts at a collision with a metal were 1.6 decades off, too high in 12, which passes (rev-vdW-DF2 was 1.0 decades off, too high in 10, and passes). The 43 full layers' densities were 27% off, which misses. On metals the outcome was right for 42 of 43 molecules that react on heating, and 18 of 27 that leave whole, which misses. Another 5 of its slowest cases hadn't ended. No rate was checked for a precursor of Mo, Ru or Hf, on a native oxide, or for any precursor on a layer. The Ta₂O₅ slab isn't in its lowest form. The values here count from the slab as it was prepared, unless they say otherwise.", "definitions": "Energies are electronic ones, in eV, with no zero-point term. A binding energy, a top and a reaction energy count from the surface and the molecule apart, and are negative where they lie lower. A reaction's top is its highest saddle, or what stands in for one, and its products may lie higher still. Its barrier is that top above the whole molecule's bound state, as it's given. No barrier was searched between that state and the gas or a path's start, so the desorption barrier is taken as the binding's size. A reaction's values are those of the site where its path was followed, and its product may lie lower at another. A table of the fastest reaction's rates takes each method's own fastest at each temperature. Where an earlier saddle is given, though, it does lie between the gas and the bound state, and the top is the highest after it. But on a layer each reaction's way in from the gas was followed too, and gives the top where it's the harder step. A layer's loss counts from the intact layer, with any co-reactant apart. It's that of one of the better-held molecules, so a weaker one may go sooner, and the last ones later. A method that has no value for it is given r²SCAN+rVV10's in the fates. Those and the uptakes are a freshly dosed layer's, before any co-reactant. A star marks what is bound to the surface, and ·H a molecule or ligand that has taken up a hydrogen.", "rates": {"about": "Rates are by transition-state theory, from each named method's energies on r²SCAN+rVV10's structures, with a value for each temperature. The spread is the range of the methods' logarithms. rev-vdW-DF2 and optB88-vdW are close kin, so their agreement shows little. Gases are ideal, with their translation, rigid rotation, symmetry number and spin. Calculated vibrations are r²SCAN+rVV10's harmonic ones, of the whole molecule and of the surface's light atoms that it engages. A small imaginary one counts as real, and any under 50 cm⁻¹ is raised to that. Vibrations from the clean face are r²SCAN+rVV10's harmonic ones for the same sort of state without the inhibitor, so they leave out any entropy that crowding takes. Estimated vibrations come from a rule of ours, which turns a gas's rigid motions into soft vibrations and is fitted to calculated ones, so their prefactors are only typical ones. On 919 calculated states, most of them outside that fit, it misses the free energy's thermal part by 12% on average (about 13-fold in a rate at 280 °C), and by far more with bulky ligands, so it's shifted to match a like calculated state where there is one. Every site is taken to cover 0.2 nm², to match the calculated one, to ignore its neighbours and to trap each molecule that strikes it while it's empty. Desorption follows from that by detailed balance. Where an earlier saddle lies between the gas and the bound molecule, desorption has to cross that too. “At once” marks a constant over kT/h, about 10¹³ s⁻¹, where this theory fails and no spread is given. A reaction's rate is how fast an unreacted site is converted for good, if that were its only reaction. A product can fall back until its by-product leaves, or until a further step uses it up, which is assumed to take a second. Only the time that a site spends unreacted is counted, so a rate can exceed that step's. A reaction with no barrier, whose product lies below the bound molecule, is taken straight from the gas, with no wait as that molecule, so its rate is an upper limit. A layer's group that leaves as a molecule counts as lost only once it's in the gas. An H atom that splits off an arriving molecule on a metal is assumed not to return. The rate includes the wait for a molecule, so it can't exceed the collisions, and methods that all reach that limit may still differ on the barrier. Tunnelling, other conformers and a weakly bound molecule's free gliding are left out, so the spread isn't the whole error. These are single steps on an ideal face, and not rates of growth.", "celsius": [250, 400, 550], "pressures_Pa": {"inhibitor": 100, "co-reactant": 100}}, "surfaces": {"Mo(110)": {"is": "bare Mo(110)", "work_function_eV": {"r²SCAN+rVV10": 4.74}}, "Ta₂O₅": {"is": "amorphous Ta₂O₅ with 4.7 OH per nm²", "note": "This is one patch of 1.3 nm² of one glass, whose sites differ from each other and from other patches'.", "slab's_band_edges_from_the_vacuum_eV": {"r²SCAN+rVV10": {"highest_filled": -6.63, "lowest_empty": -2.87}, "HSE06-D3(BJ)": {"highest_filled": -7.41, "lowest_empty": -2.54}}}}, "precursor_on_the_clean_surfaces": {"Mo(110)": {"cell": "1.12 nm², 64 atoms before the gas, 3×3 k-points and 540 eV", "doubts": ["Some of these results are doubtful; see the notes after them."], "whole_molecule": {"held_by": "4 bonds between its Mo and the face's Mo, 4 bonds between its O and the face's Mo and 5 bonds between its Cl and the face's Mo", "shortest_distances_Å": {"its Mo to the face's Mo": 2.39, "its O to the face's Mo": 1.91, "its Cl to the face's Mo": 2.51}, "its_most_stretched_bond": "Mo–Cl, by 27%", "bader_charge_of_the_bound_molecule_e": -2.42, "binding_energy_eV": {"r²SCAN+rVV10": -5.06, "rev-vdW-DF2": -4.54, "optB88-vdW": -4.52, "spread": "0.54 eV (11%)"}, "vibrations": "calculated"}, "fastest_reaction_by_r²SCAN+rVV10_at_400_C": {"equation": "MoO₂Cl₂ → MoO₂Cl* + Cl*", "doubts": ["Some of these results are doubtful; see the notes after them."], "sort": "scission of its Mo–Cl bond", "bader_charge_of_the_gas's_atoms_at_its_end_e": -2.71, "vibrations": "calculated", "notes_on_the_results": {"doubts": ["No barrier was found on the path to its product, so its rate is an upper limit.", "Its reaction energy is that of a lower form of the product, to which no way was calculated."]}}, "other_reactions": [{"equation": "MoO₂Cl₂ → MoOCl* + O* + Cl*, in which further bonds part too", "doubts": ["Some of these results are doubtful; see the notes after them."], "notes_on_the_results": {"doubts": ["Another proposed path, which might be lower, came to nothing in DFT.", "One of its bonds parts where no saddle was located, so its saddle is that of another stage.", "Bonds other than its own changed too, and the energies include that."]}}], "notes_on_the_results": {"doubts": ["The bound molecule has a bond far longer than in the gas (Mo–Cl, by 27%), so it's only loosely called whole.", "The single point of the bound molecule has a force of 0.18 eV/Å, where the run that made its structure had 0.02. That run had no spin, and the single point has moments."]}}}, "inhibitor_on_the_clean_surfaces": {"Mo(110)": {"cell": "1.12 nm², 64 atoms before the gas, 3×3 k-points and 540 eV", "doubts": ["Some of these results are doubtful; see the notes after them."], "whole_molecule": {"held_by": "1 bond between its C and the face's Mo and 4 bonds between its O and the face's Mo", "shortest_distances_Å": {"its C to the face's Mo": 2.16, "its O to the face's Mo": 2.13}, "its_most_stretched_bond": "C–O, by 20%", "bader_charge_of_the_bound_molecule_e": -1.01, "binding_energy_eV": {"r²SCAN+rVV10": -1.94, "rev-vdW-DF2": -1.69, "optB88-vdW": -1.72, "spread": "0.25 eV (13%)"}, "vibrations": "calculated", "desorption": {"log10_prefactor_per_second_at_400_C": 18.4, "log10_rate_constant_per_second": {"r²SCAN+rVV10": [0.3, 4.4, 6.9], "rev-vdW-DF2": [2.8, 6.3, 8.5], "optB88-vdW": [2.5, 6.1, 8.3], "spread": [2.5, 1.9, 1.6]}}}, "fastest_reaction_by_r²SCAN+rVV10_at_400_C": {"equation": "AcOH → C₂H₃O* + O* + H*, in which further bonds part too", "sort": "scission of its O–H bond", "lengths_at_its_top_Å": {"O–H, parting": 1.26}, "bader_charge_of_the_gas's_atoms_at_its_end_e": -2.68, "vibrations": "calculated", "log10_prefactor_per_second_at_400_C": 13.2, "notes_on_the_results": {"doubts": ["Bonds other than its own changed too, and the energies include that."]}}, "other_reactions": [{"equation": "AcOH → C₂H₃O₂* + H*, by C–H scission", "doubts": ["Some of these results are doubtful; see the notes after them."], "notes_on_the_results": {"doubts": ["Its reaction energy is that of a lower form of the product, to which no way was calculated."]}}], "notes_on_the_results": {"doubts": ["The bound molecule has a bond far longer than in the gas (C–O, by 20%), so it's only loosely called whole."]}}, "Ta₂O₅": {"whole_molecule": {"held_by": "1 bond between its O and the face's Ta and 1 hydrogen bond between its H and the face's O", "shortest_distances_Å": {"its O to the face's Ta": 2.16, "its H to the face's O": 1.44}, "its_most_stretched_bond": "O–H, by 10%", "bader_charge_of_the_bound_molecule_e": 0.02, "binding_energy_eV": {"r²SCAN+rVV10": -1.56, "rev-vdW-DF2": -1.42, "optB88-vdW": -1.59, "HSE06-D3(BJ)": -1.51, "ωB97M-V": -1.53, "spread": "0.17 eV (11%)"}, "vibrations": "calculated", "desorption": {"log10_prefactor_per_second_at_400_C": 17.9, "log10_rate_constant_per_second": {"r²SCAN+rVV10": [3.6, 6.8, 8.8], "rev-vdW-DF2": [5.0, 7.9, 9.7], "optB88-vdW": [3.3, 6.6, 8.7], "HSE06-D3(BJ)": [4.1, 7.2, 9.1], "ωB97M-V": [3.9, 7.0, 9.0], "spread": [1.7, 1.3, 1.0]}}}, "fastest_reaction_by_r²SCAN+rVV10_at_400_C": {"equation": "OH* + AcOH → OAc* + H₂O (one of its paths)", "doubts": ["Its top is the highest structure on the lowest way through all that DFT's search calculated, and may be no true saddle.", "Its rate, and any one energy for its whole equation, let the by-product leave as the product takes its settled form, which has more bonds to the face. No barrier to that was searched for, so the rate is an upper limit.", "Some of these results are doubtful; see the notes after them."], "sort": "condensation of its O–H with the face's O–H group", "lengths_at_its_top_Å": {"O–H, parting": 1.18, "H–O, forming": 1.23, "Ta–O, forming": 2.1}, "vibrations": "calculated and estimated", "log10_prefactor_per_second_at_400_C": 12.5, "notes_on_the_results": {"doubts": ["An approximate top stands in for its transition state, so its rate is rough."]}}, "other_reactions": [{"equation": "AcOH → OAc* + H*, by O–H scission", "notes_on_the_results": {"doubts": ["At 400 °C its product mostly falls back."]}}, {"equation": "OH* + AcOH → OAc* + H₂O (one of its paths)", "doubts": ["Some of these results are doubtful; see the notes after them."], "notes_on_the_results": {"doubts": ["Its top has no imaginary vibration among the atoms that were moved, so it's very flat, or needs more of the face to move.", "Its saddle is that of one stage of the reaction, and wasn't joined to the reactants and the product, so a higher one may lie on the way."]}}]}}, "inhibitor_layers": {"Mo(110)": {"form": "a layer of C₂H₃O and O from AcOH, held by C–Mo and O–Mo bonds (AcOH → C₂H₃O* + O* + ½ H₂)", "doubts": ["Some of these results are doubtful; see the notes after them."], "molecules_in_the_cell": 6, "molecules_per_nm2": 3.9, "height_Å": 3.7, "bonds_to_the_face_of_its_largest_fragment": {"C–Mo": {"for_each_molecule": 2.8, "mean_Å": 2.27}, "O–Mo": {"for_each_molecule": 2.7, "mean_Å": 2.21}}, "share_of_the_face_hidden_from_above": 0.85, "widest_opening_from_above_Å": 1.7, "widest_opening_with_one_missing_Å": 2.7, "energy_of_adding_the_first_eV": {"r²SCAN+rVV10": -3.98, "rev-vdW-DF2": -3.7, "optB88-vdW": -3.73, "spread": "0.28 eV (7%)"}, "loss_by_heat": {"equation": "C₂H₃O* → CH₃* + CO*", "doubts": ["An acid's layer on a metal may also decompose by C–O or C–H scission, which wasn't searched, and so may go far sooner than this.", "Some of these results are doubtful; see the notes after them."], "vibrations": "calculated and estimated", "notes_on_the_results": {"doubts": ["By r²SCAN+rVV10 at 400 °C its product mostly falls back, so its rate of crossing is an upper limit on its decomposing by this path.", "In C₂H₃O* → CH₃* + CO* nothing was followed to the gas. Its products lie where the path ended, which may be far above their lowest places. So the molecule may decompose nearly as fast as it crosses that top."]}}, "loss_by_H₂": {"equation": "C₂H₃O* + H₂ → C₂H₄O + H*", "doubts": ["Some of these results are doubtful; see the notes after them."], "vibrations": "calculated", "notes_on_the_results": {"doubts": ["The layer is crowded, in that its weakest molecule gains 1.1 eV less than a lone one in r²SCAN+rVV10. Any one molecule's loss can relieve that, so a fast loss may only thin the layer."]}}, "notes_on_the_results": {"doubts": ["A lone molecule's first product reacted further as DFT relaxed it, and the layer is of what it became. In a crowded layer that might not happen."]}}, "Ta₂O₅": {"form": "a layer of C₂H₃O₂ from AcOH, held by O–Ta bonds, in place of some of the face's OH (AcOH + OH* → C₂H₃O₂* + H₂O)", "molecules_in_the_cell": 5, "molecules_per_nm2": 3.9, "height_Å": 2.2, "bonds_to_the_face": {"O–Ta": {"for_each_molecule": 1.4, "mean_Å": 2.11}, "C–Ta": {"for_each_molecule": 0.4, "mean_Å": 2.54}}, "hydrogen_bonds": {"its O–H to the face's O": {"for_each_molecule": 0.2, "mean_Å": 1.62}}, "share_of_the_face_hidden_from_above": 0.69, "widest_opening_from_above_Å": 3.2, "widest_opening_with_one_missing_Å": 5.7, "energy_of_adding_the_first_eV": {"r²SCAN+rVV10": -0.51, "rev-vdW-DF2": -0.48, "optB88-vdW": -0.57, "HSE06-D3(BJ)": -0.61, "ωB97M-V": -0.53, "spread": "0.13 eV (25%)"}, "loss_by_heat": {"equation": "AcOH* → AcOH", "doubts": ["Some of these results are doubtful; see the notes after them."], "vibrations": "calculated and estimated", "notes_on_the_results": {"doubts": ["Its top has no imaginary vibration among the atoms that were moved, so it's very flat, or needs more of the face to move.", "Its saddle is very loose, or another motion's.", "The step AcOH* → AcOH uses up a cell's 1 remaining acidic H, so by itself it can take at most 1 of its 5 molecules, and only thins the layer.", "The layer is crowded, in that its weakest molecule gains up to 0.5 eV less than a lone one in r²SCAN+rVV10. Any one molecule's loss can relieve that, so a fast loss may only thin the layer."]}}, "loss_by_H₂": {"equation": "C₂H₃O₂* + H₂ → AcOH + H*", "doubts": ["Some of these results are doubtful; see the notes after them."], "vibrations": "calculated", "notes_on_the_results": {"doubts": ["This is of H₂'s binding. The face has rearranged under the bound molecule, in that 1 of its Ta–O bonds parted. The binding includes that, and no barrier to it was searched for.", "The layer is crowded, in that its weakest molecule gains up to 0.5 eV less than a lone one in r²SCAN+rVV10. Any one molecule's loss can relieve that, so a fast loss may only thin the layer."]}}}}, "precursor_on_a_full_layer": {"Mo(110)": {"note": "These take the layer as given, though r²SCAN+rVV10 doesn't show it to stay at 250 or 400 or 550 °C.", "cell": "1.54 nm², with 130 atoms in the slab and its layer, 2×2 k-points and a cutoff of 540 eV", "whole_molecule": {"held_by": "bonding of its Mo to the face's Mo, bonding of its O to the face's Mo and bonding of its Mo to an inhibitor's O", "shortest_distances_Å": {"its O to the face's Mo": 2.07, "its Mo to the face's Mo": 2.7}, "height_of_its_Mo_above_the_undisturbed_layer's_highest_heavy_atom_Å": -0.4, "bader_charge_of_the_bound_molecule_e": -0.82, "binding_energy_eV": {"r²SCAN+rVV10": -2.13, "rev-vdW-DF2": -1.71, "optB88-vdW": -1.89, "spread": "0.42 eV (20%)"}, "vibrations": "estimated", "desorption": {"log10_prefactor_per_second_at_400_C": 18.2, "log10_rate_constant_per_second": {"r²SCAN+rVV10": [-1.3, 3.0, 5.8], "rev-vdW-DF2": [2.8, 6.3, 8.4], "optB88-vdW": [1.0, 4.9, 7.3], "spread": [4.1, 3.3, 2.6]}}}, "fastest_reaction_by_r²SCAN+rVV10_at_400_C": {"equation": "MoO₂Cl₂ → MoOCl₂* + O*", "doubts": ["Some of these results are doubtful; see the notes after them."], "sort": "scission of its Mo–O bond", "lengths_at_its_top_Å": {"Mo–O, parting": 3.12}, "vibrations": "estimated", "log10_prefactor_per_second_at_400_C": 13.2, "notes_on_the_results": {"doubts": ["The single point of the reaction's top lies 0.25 eV below the run that made its structure, so the two are probably in different electronic states."]}}, "other_reactions": [{"equation": "MoO₂Cl₂ → MoO₂Cl* + Cl*", "doubts": ["Some of these results are doubtful; see the notes after them."], "notes_on_the_results": {"doubts": ["No barrier was found.", "At 400 °C its product mostly falls back.", "That nothing hinders its way from the gas is the learned potential's finding alone.", "Its product is a lower form that another search met, perhaps at another place, and no path to that form was searched."]}}, {"equation": "[O]* + MoO₂Cl₂ → Cl* + [O]MoO₂Cl*, where the inhibitor's group is in square brackets", "doubts": ["What leaves is a radical, with one unpaired electron.", "Some of these results are doubtful; see the notes after them."], "notes_on_the_results": {"doubts": ["At 400 °C its product mostly falls back.", "Its saddle wasn't followed down to the reactants and the products.", "The surface without what leaves was built afresh from the undisturbed layer, which gave a lower form than the search's own. No path to that form was searched."]}}, {"equation": "MoO₂Cl₂ → its products* (Mo–Cl parted)", "doubts": ["Some of these results are doubtful; see the notes after them."], "notes_on_the_results": {"doubts": ["No barrier was found.", "At 400 °C its product mostly falls back.", "That nothing hinders its way from the gas is the learned potential's finding alone."]}}]}, "Ta₂O₅": {"note": "These take the layer as given, though r²SCAN+rVV10 doesn't show it to stay at 250 or 400 or 550 °C.", "doubts": ["Some of these results are doubtful; see the notes after them."], "not_searched": ["The layer leaves no site for exchange of its Cl with the face's O–H.", "The layer leaves no site for addition of the face's O–H to its oxo ligand."], "whole_molecule": {"held_by": "bonding of its Mo to an inhibitor's O", "shortest_distances_Å": {"its Mo to an inhibitor's O": 2.14}, "height_of_its_Mo_above_the_undisturbed_layer's_highest_heavy_atom_Å": -1.0, "bader_charge_of_the_bound_molecule_e": -0.15, "binding_energy_eV": {"r²SCAN+rVV10": -1.37, "rev-vdW-DF2": -1.05, "optB88-vdW": -1.29, "HSE06-D3(BJ)": -1.42, "ωB97M-V": -1.42, "spread": "0.37 eV (27%)"}, "vibrations": "estimated", "desorption": {"log10_prefactor_per_second_at_400_C": 18.8, "log10_rate_constant_per_second": {"r²SCAN+rVV10": [5.8, 8.7, 10.6], "rev-vdW-DF2": [8.9, 11.1, 12.5], "optB88-vdW": [6.6, 9.3, 11.0], "HSE06-D3(BJ)": [5.4, 8.4, 10.3], "ωB97M-V": [5.3, 8.3, 10.2], "spread": [3.6, 2.8]}}}, "notes_on_the_results": {"doubts": ["D3's coefficients for Mo switch near these structures, by a step of about 0.12 eV for each such atom, so HSE06-D3(BJ)'s values are less sure."]}}}, "precursor_on_a_layer_with_one_molecule_missing": {"Mo(110)": {"note": "These take the layer as given, though r²SCAN+rVV10 doesn't show it to stay at 250 or 400 or 550 °C.", "cell": "1.54 nm², with 123 atoms in the slab and its layer, 2×2 k-points and a cutoff of 540 eV", "not_searched": ["No further reaction was searched, since in the learned potential the precursor reacts freely with the face itself."], "whole_molecule": {"held_by": "bonding of its Mo to the face's Mo, bonding of its O to the face's Mo and bonding of its Cl to the face's Mo", "shortest_distances_Å": {"its O to the face's Mo": 2.14, "its Mo to the face's Mo": 2.8}, "height_of_its_Mo_above_the_undisturbed_layer's_highest_heavy_atom_Å": -0.6, "bader_charge_of_the_bound_molecule_e": -1.23, "binding_energy_eV": {"r²SCAN+rVV10": -2.67, "rev-vdW-DF2": -2.25}, "vibrations": "estimated", "desorption": {"log10_prefactor_per_second_at_400_C": 18.2, "log10_rate_constant_per_second": {"r²SCAN+rVV10": [-6.5, -1.0, 2.5], "rev-vdW-DF2": [-2.5, 2.2, 5.1], "optB88-vdW": [-2.9, 1.8]}}}, "fastest_reaction_by_r²SCAN+rVV10_at_400_C": {"equation": "MoO₂Cl₂ → its products* (Mo–O parted)", "doubts": ["Some of these results are doubtful; see the notes after them."], "sort": "the reaction of a pose as DFT relaxed it", "vibrations": "estimated", "notes_on_the_results": {"doubts": ["No barrier was found on the path to its product, so its rate is an upper limit.", "That nothing hinders its way from the gas is the learned potential's finding alone."]}}, "other_reactions": [{"equation": "MoO₂Cl₂ → MoO₂Cl* + Cl*"}]}, "Ta₂O₅": {"note": "These take the layer as given, though r²SCAN+rVV10 doesn't show it to stay at 250 or 400 or 550 °C.", "doubts": ["Some of these results are doubtful; see the notes after them."], "whole_molecule": {"held_by": "bonding of its Mo to an inhibitor's O and bonding of its O to the face's Ta", "shortest_distances_Å": {"its O to the face's Ta": 2.16, "its Mo to an inhibitor's O": 2.07}, "height_of_its_Mo_above_the_undisturbed_layer's_highest_heavy_atom_Å": -2.8, "bader_charge_of_the_bound_molecule_e": -0.14, "binding_energy_eV": {"r²SCAN+rVV10": -1.82, "rev-vdW-DF2": -1.46, "optB88-vdW": -1.76, "HSE06-D3(BJ)": -1.91, "ωB97M-V": -1.81, "spread": "0.45 eV (25%)"}, "vibrations": "estimated", "desorption": {"log10_prefactor_per_second_at_400_C": 18.8, "log10_rate_constant_per_second": {"r²SCAN+rVV10": [1.4, 5.3, 7.8], "rev-vdW-DF2": [4.9, 8.0], "optB88-vdW": [2.1, 5.8, 8.2], "HSE06-D3(BJ)": [0.6, 4.6, 7.2], "ωB97M-V": [1.6, 5.4, 7.9]}}}, "other_reactions": [{"equation": "[C₂H₃O₂]* + MoO₂Cl₂ → Cl* + [C₂H₃O₂]MoO₂Cl*, where the inhibitor's group is in square brackets", "doubts": ["Some of these results are doubtful; see the notes after them."], "notes_on_the_results": {"doubts": ["At 400 °C its product mostly falls back.", "Other bonds changed too, or an inhibitor was pushed up, and the energies include that."]}}], "notes_on_the_results": {"doubts": ["D3's coefficients for Mo switch near these structures, by a step of about 0.12 eV for each such atom, so HSE06-D3(BJ)'s values are less sure."]}}}, "run_times": {"about": "Measured hours of all the calculations that this pair draws on, most of which other records share. A card is a GPU.", "programs": ["dft", "dft", "PET-MAD-S 1.6.0", "simple-dftd3 1.7"], "r²SCAN+rVV10": {"core_hours": 1198.43}, "rev-vdW-DF2": {"core_hours": 169.79}, "optB88-vdW": {"core_hours": 158.58}, "HSE06-D3(BJ)": {"core_hours": 42.54, "card_hours": 0.25}, "ωB97M-V": {"core_hours": 150.21, "card_hours": 0.59}, "searches, and other runs": {"core_hours": 555.14, "card_hours": 0.31}}}